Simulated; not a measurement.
{"formula": "Sc8As3SeS4", "space_group": "R-3m", "property": "Bader charges", "method": {"name": "r²SCAN, with Bader's analysis of the density", "program": "our DFT code", "known_error": "In our tests on over 100 crystals, our DFT code's and VASP's mean charges of an element differed by 0.01 e in the median, and by about 0.3 e at most, in perchlorates, where our DFT code's match a calculation with all the electrons."}, "notes": ["Sites are numbered by element in the order of the structure's list, and are given only where an element's atoms differ by 0.05 e or more.", "A Bader charge is not an oxidation state: in a salt it's usually smaller, and in an alloy it also counts how the atoms share the space.", "Our own script averages the atoms' charges, and gives any maximum of the density on a bond between two like atoms of a non-metal or metalloid to those atoms.", "Electrons between the atoms, as in an electride, count as an atom's unless the density has a maximum there."], "structure": {"cell": {"a": 7.563, "c": 18.488}, "sites": [["Sc", "6c", 0, 0, 0.2506], ["Sc", "18h", 0.1624, 0.8376, 0.0804], ["As", "9d", 0.5, 0, 0.5], ["Se", "3b", 0, 0, 0.5], ["S", "3a", 0, 0, 0], ["S", "9e", 0.5, 0, 0]], "relaxed_in": "r²SCAN", "starting_structure": "a calculated one from the Alexandria database"}, "values": {"mean_charges_e": {"Sc": 1.65, "As": -1.79, "Se": -1.44, "S": -1.59}, "charges_of_unlike_sites_e": {"S1": -1.66, "S2": -1.57}, "mean_basin_volumes_Å3": {"Sc": 11.0, "As": 28.8, "Se": 28.3, "S": 25.7}}, "ground_state": {"method": "r²SCAN", "program": "our DFT code", "energy_above_hull_meV_per_atom": 15, "magnetic_order": "none"}, "run_times": {"this_property": ["Our DFT code, r²SCAN single point with Bader charges (16 atoms, 9×9×9 k-mesh): 24 s on 16 vCPUs (AMD EPYC)."]}}